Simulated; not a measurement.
{"series": "Guests put into the same voids of amorphous WSi₂, in which only the guest changes", "guest": "Mo", "host": "amorphous WSi₂", "what": "One extra Mo atom, put in turn into each cell's roomiest void and the roomiest that lies 4.5 Å or more from that, and the lowest way that was found out of the place in which it comes to rest. That can be the site of a host atom, which it has pushed away. These are single hops, often uphill or with neighbours moving too, and not a path across the film.", "method": "Plane-wave PAW DFT in our DFT code, in neutral cells at the host's own lattice, with a Gaussian smearing of 0.1 eV and no vibrational terms. r²SCAN relaxed the atoms to about 0.025 eV/Å, and ran climbing-image elastic bands to 0.06, at the one k-point (¼, ¼, ¼) and without the program's default test that a top has only one unstable direction. Its energies are single points with a search for lower electronic states, on a shifted 2×2×2 mesh, with a smooth cutoff centred on 510 eV, and are extrapolated to no smearing. PBEsol and RPBE have the same structures, scaled to the host's volume in that functional, with no relaxation or search of their own, so a very low barrier can come out negative. They start from r²SCAN's state, or for a foreign guest from V to Ni afresh, with a moment on it.", "search": "The learned potential PET-MAD-S 1.6 let the guest fall, up to six times, to any lower state that it found within 2 Å or behind a barrier under 0.3 eV. It then pulled it in up to 16 directions until it rested in a well 2 Å or more away, and relaxed up to six of those paths. r²SCAN ran up to four of the lowest. From r²SCAN's start, another learned potential then made bands to up to 32 points around the guest, and r²SCAN ran up to three of the lowest. Where r²SCAN met a lower start, both searches proposed again from there, for up to six rounds in all. r²SCAN's lowest band from the last start that moves the guest 1.8 Å or more is given, with any that ends in a well preferred. In 2 of the voids a like guest's result pointed to a much lower path or site, so its path, or its whole structure with this guest in its place, was tried too, with more rounds from any lower start. ", "definitions": "The solution energy is the cell's with the guest, less the host's and that of an atom of the guest's element. Where the host relaxed to a lower state once the guest was taken out, that state is the reference (host_settled_by_eV). The barrier is the path's top over its start, and the top over the element is the sum of those two. Any settling of the glass along the path counts in its top and end. An element's reference is its crystal, relaxed in each functional: body-centred cubic Mo. A rate is (kT/h) exp(−barrier/kT), with that prefactor assumed, for a guest that is already at the start. It ignores the hop back, and so is no rate of diffusion. Neighbours lie within 0.45 Å of the sum of the two covalent radii. Charges and volumes are Bader's, and are null where the program warned of unstable basins at or beside the guest, and for Be, whose charges proved erratic. Moments are Hirshfeld's, and in a host that is otherwise no magnet a small one on the cell alone may be an artefact. atoms_near lists those within 3.6 Å of the guest, by their x, y and z from it in Å. band is at the one k-point, and gives each image's distance of the guest from its start in Å, and its energy in eV. Of the other bands, an unfinished one was usually stopped as too high, so its top is no saddle, and one to no well ends under 0.05 eV below its top. band's_warnings are the program's own codes. estimated_change_at_a_relaxed_volume_eV comes from the pressures and the bulk modulus, and isn't included in any value.", "lab_check": "This missed its check. It rests on three loose measurements of Cu's activation energy, with a mark of 25% on average. The last probably includes the energy of solution, and our mean top over the element is 58% under it. We found no value that we could use for amorphous Ta–N, Ta–Si–N, Ti–Si–N, W–N or a carbide. In 32 scored cases in metallic glasses the same barrier was on average 53% off, and too low in all. So these single hops' barriers and rates shouldn't be taken for those of long-range diffusion. No solution energy was checked.", "known_errors": "Sites differ, so in nitrides and carbides a case's mean solution energy has a standard error of about 0.24 eV (34% of its typical size), and its mean barrier one of 0.23 eV (18%). In other hosts those are 0.16 eV (26%) and 0.18 eV (16%). A missed path leaves a barrier too high, and a missed site leaves a solution energy too high and usually its barrier too low. A settling of the glass that no run exposed counts as binding, and leaves a solution energy too low. The later rounds of the search lowered the first round's top by over 0.1 eV in 161 of 791 voids. In 5% of hops the motion across the top is chiefly the host's, so the barrier of the guest's own step may differ. In 15 cases, a search twice as hard from another seed moved 90 solution energies by a mean of 0.24 eV (31% of their mean size): 22 down and 14 up by over 0.1 eV, and at worst by 2.0. It moved 88 barriers by a mean of 0.29 eV (22% of their mean size): 22 down and 24 up by over 0.1 eV, and at worst by 2.5. It moved those 15 cases' mean barriers by a mean of 0.16 eV (12% of their mean size). Going from the one k-point to the mesh moved 1309 barriers of voids and vacancies by a mean of 0.05 eV (5% of their mean size), and a 3×3×3 mesh then moved 16 voids' barriers by a mean of 0.02 eV (1% of their mean size). VASP's r²SCAN, on the same structures, differed from 23 barriers by a mean of 0.005 eV (0.5% of their mean size). The test of a top's order left 13 voids' barriers unchanged, 12 of them in metallic glasses. Three more, in trial cells of nitrides, gave no comparison, as the repeat found a lower start. No larger cell was tried.", "the_host": {"cells": "3 periodic cells with no surface, chosen from four or five for a low energy and no strong Bragg peak, though so small a cell can be partly ordered or demixed. Learned potentials quenched them from the melt (NEP89, under 1 GPa, at about 2 and 10 K/ps). The learned PET-MAD-S 1.6 annealed each briefly and kept whichever of 580 or more local disturbances, swaps of unlike atoms among them, lowered it, and r²SCAN relaxed it to about zero stress. Such a glass can still settle further, and a deposited film can be more porous, less pure or crystalline.", "atoms_in_a_cell": {"Si": 72, "W": 36}, "in_r²SCAN_without_spin": {"density_g_cm3": 9.02, "one_cell's_rough_bulk_modulus_GPa": 180, "states_at_the_Fermi_level_per_eV_and_atom": 0.32, "mean_Bader_charges_e": {"Si": -0.1, "W": 0.2}}}, "over_the_voids": {"solution_energy_eV": {"count": 6, "mean": {"r²SCAN": -0.54, "PBEsol": -0.68, "RPBE": -0.53}, "r²SCAN's_range": [-0.85, -0.13], "r²SCAN's_standard_error": 0.13, "methods'_agreement_beyond_0.05_eV": {"on_each_member's_sign": {"agree": 6, "disagree": 0}, "on_each_pair's_order": {"agree": 12, "disagree": 1, "too_close_to_tell": 2}}}, "barrier_eV": {"count": 6, "mean": {"r²SCAN": 1.48, "PBEsol": 1.42, "RPBE": 1.32}, "r²SCAN's_range": [0.69, 1.88], "r²SCAN's_standard_error": 0.18, "methods'_agreement_beyond_0.05_eV": {"on_each_member's_sign": {"agree": 6, "disagree": 0}, "on_each_pair's_order": {"agree": 13, "disagree": 1, "too_close_to_tell": 1}}}, "top_over_the_element_eV": {"count": 6, "mean": {"r²SCAN": 0.94, "PBEsol": 0.74, "RPBE": 0.79}, "r²SCAN's_range": [0.37, 1.71], "r²SCAN's_standard_error": 0.19, "methods'_agreement_beyond_0.05_eV": {"on_each_member's_sign": {"agree": 6, "disagree": 0}, "on_each_pair's_order": {"agree": 14, "disagree": 0, "too_close_to_tell": 1}}}}, "voids": [{"cell": 1, "solution_energy_eV": {"r²SCAN": -0.64, "PBEsol": -0.73, "RPBE": -0.57}, "barrier_eV": {"r²SCAN": 1.66, "PBEsol": 1.64, "RPBE": 1.47}, "top_over_the_element_eV": {"r²SCAN": 1.02, "PBEsol": 0.91, "RPBE": 0.89}, "end_over_start_eV": {"r²SCAN": 1.41, "PBEsol": 1.58, "RPBE": 1.34}, "log10_of_the_hop's_rate_per_s": {"100 °C": {"r²SCAN": -9.5, "PBEsol": -9.2, "RPBE": -6.9, "spread": 2.6}, "400 °C": {"r²SCAN": 0.7, "PBEsol": 0.9, "RPBE": 2.2, "spread": 1.5}}, "in_r²SCAN": {"start's_distance_from_the_void_Å": 0.6, "at_the_start": {"neighbours": {"Si": {"count": 8, "shortest_Å": 2.42, "mean_Å": 2.62}, "W": {"count": 6, "shortest_Å": 3.03, "mean_Å": 3.28}}, "charge_e": 0.28, "volume_Å³": 15.0, "moment_μB": 0.0, "atoms_near": "Si -2.10 -1.09 0.51; Si 1.71 -1.04 1.41; Si -1.76 0.34 -1.71; Si 0.84 -2.30 -0.76; Si -0.84 -0.29 2.54; Si 1.03 2.50 -0.44; Si -0.07 1.95 1.97; Si 1.38 0.44 -2.43; W 2.40 1.30 1.31; W 3.01 -0.78 -0.92; W -2.55 1.36 1.49; Si -1.32 2.97 -0.06; W -0.28 -2.58 2.08; W -1.61 -2.12 -2.06; W -0.47 2.34 -2.49"}, "host_atoms_displaced_over_1_Å_at_the_start": {}, "rise_in_the_cell's_pressure_on_insertion_GPa": 0.76, "estimated_change_at_a_relaxed_volume_eV": {"solution_energy": -0.02, "barrier": -0.06}, "at_the_top": {"neighbours": {"Si": {"count": 7, "shortest_Å": 2.34, "mean_Å": 2.62}, "W": {"count": 4, "shortest_Å": 2.72, "mean_Å": 3.0}}, "charge_e": 0.2, "volume_Å³": 15.4, "moment_μB": 0.0, "atoms_near": "Si 1.14 0.88 -1.85; Si 0.52 -2.41 0.14; Si -2.36 0.72 -0.22; Si 1.12 -0.85 2.22; W 2.64 -0.65 0.02; Si 0.61 2.64 0.43; Si -0.35 -0.97 -2.61; Si -2.17 -1.05 1.51; W -0.99 2.41 -1.53; W -1.96 -2.16 -0.96; W 1.91 1.44 2.12; Si -0.48 2.08 2.87"}, "moving_most_across_the_top": "the guest", "at_the_end": {"neighbours": {"Si": {"count": 6, "shortest_Å": 2.35, "mean_Å": 2.53}, "W": {"count": 5, "shortest_Å": 2.66, "mean_Å": 3.05}}, "charge_e": 0.04, "volume_Å³": 15.8, "moment_μB": 0.0}, "jump_Å": 2.01, "neighbours_left_behind": 7, "other_atoms_that_moved_over_1_Å": [], "band": [[0.0, 0.0], [0.0, 0.12], [0.2, 0.51], [1.0, 1.66], [1.5, 1.26], [1.8, 1.37], [2.0, 1.27]], "band's_warnings": ["neb_end_point"], "other_bands'_tops_eV": ["1.98 (unfinished)", "2.23 (unfinished)", "2.43 (unfinished)", "2.56 (unfinished)", "2.63 (unfinished)", "2.73 (unfinished)"], "proposed_paths_that_gave_no_band": 1, "moved_with_spin": false, "rise_in_the_cell's_pressure_from_start_to_top_GPa": 0.86}}, {"cell": 1, "solution_energy_eV": {"r²SCAN": -0.16, "PBEsol": -0.35, "RPBE": -0.26}, "barrier_eV": {"r²SCAN": 1.88, "PBEsol": 1.8, "RPBE": 1.65}, "top_over_the_element_eV": {"r²SCAN": 1.71, "PBEsol": 1.45, "RPBE": 1.39}, "end_over_start_eV": {"r²SCAN": 0.7, "PBEsol": 0.52, "RPBE": 0.54}, "log10_of_the_hop's_rate_per_s": {"100 °C": {"r²SCAN": -12.4, "PBEsol": -11.4, "RPBE": -9.4, "spread": 3.0}, "400 °C": {"r²SCAN": -0.9, "PBEsol": -0.3, "RPBE": 0.8, "spread": 1.7}}, "host_settled_by_eV": {"r²SCAN": 0.3}, "in_r²SCAN": {"start's_distance_from_the_void_Å": 1.8, "at_the_start": {"neighbours": {"Si": {"count": 7, "shortest_Å": 2.36, "mean_Å": 2.48}, "W": {"count": 3, "shortest_Å": 2.86, "mean_Å": 2.98}}, "charge_e": null, "moment_μB": 0.0, "atoms_near": "Si 1.91 -0.52 1.29; Si -0.67 -2.31 -0.05; Si 0.12 1.69 -1.76; Si -1.80 1.58 0.50; Si -0.15 -0.95 -2.34; Si 2.31 0.14 -1.03; Si -1.59 -0.56 2.05; W 0.30 1.26 2.55; W -2.98 -0.56 -0.12; W 1.67 -2.32 -1.02; Si 0.35 3.03 0.61"}, "host_atoms_displaced_over_1_Å_at_the_start": {"Si": 1}, "rise_in_the_cell's_pressure_on_insertion_GPa": 1.32, "estimated_change_at_a_relaxed_volume_eV": {"solution_energy": -0.09, "barrier": -0.06}, "at_the_top": {"neighbours": {"Si": {"count": 6, "shortest_Å": 2.34, "mean_Å": 2.52}, "W": {"count": 4, "shortest_Å": 2.68, "mean_Å": 3.18}}, "charge_e": null, "moment_μB": 0.0, "atoms_near": "Si -0.85 -1.96 0.93; Si -0.01 2.27 -1.02; Si 1.72 -0.11 1.86; Si 2.47 0.43 -0.43; Si 0.15 -1.05 -2.33; Si -1.53 1.84 1.10; W 1.71 -2.07 -0.12; W -3.03 -0.18 0.66; Si -1.63 -0.20 2.80; W -0.94 -3.03 -1.31; Si -2.70 -1.22 -1.76; W 0.23 1.59 3.11"}, "moving_most_across_the_top": "the guest", "at_the_end": {"neighbours": {"Si": {"count": 7, "shortest_Å": 2.29, "mean_Å": 2.56}, "W": {"count": 5, "shortest_Å": 2.8, "mean_Å": 2.99}}, "charge_e": 0.04, "volume_Å³": 14.8, "moment_μB": 0.0}, "jump_Å": 2.73, "neighbours_left_behind": 6, "other_atoms_that_moved_over_1_Å": [], "band": [[0.0, 0.0], [0.0, 0.3], [0.3, 1.05], [0.9, 1.83], [1.6, 1.29], [1.7, 1.41], [2.1, 1.26], [2.1, 1.41], [2.3, 1.27], [2.4, 0.77], [2.7, 0.66]], "other_bands'_tops_eV": ["1.83", "1.83", "2.09 (unfinished)", "2.33 (unfinished)", "2.58 (unfinished)", "3.11 (unfinished)"], "moved_with_spin": false, "rise_in_the_cell's_pressure_from_start_to_top_GPa": 0.5}}, {"cell": 2, "solution_energy_eV": {"r²SCAN": -0.85, "PBEsol": -1.16, "RPBE": -0.8}, "barrier_eV": {"r²SCAN": 1.22, "PBEsol": 1.36, "RPBE": 1.19}, "top_over_the_element_eV": {"r²SCAN": 0.37, "PBEsol": 0.2, "RPBE": 0.39}, "end_over_start_eV": {"r²SCAN": 1.02, "RPBE": 0.97}, "log10_of_the_hop's_rate_per_s": {"100 °C": {"r²SCAN": -3.6, "PBEsol": -5.4, "RPBE": -3.1, "spread": 2.3}, "400 °C": {"r²SCAN": 4.0, "PBEsol": 3.0, "RPBE": 4.3, "spread": 1.3}}, "host_settled_by_eV": {"r²SCAN": 0.26}, "in_r²SCAN": {"start's_distance_from_the_void_Å": 0.4, "at_the_start": {"neighbours": {"Si": {"count": 8, "shortest_Å": 2.51, "mean_Å": 2.64}, "W": {"count": 5, "shortest_Å": 2.96, "mean_Å": 3.17}}, "charge_e": 0.29, "volume_Å³": 15.1, "moment_μB": 0.0, "atoms_near": "Si -2.42 -0.58 0.32; Si 0.39 -0.55 -2.45; Si 0.84 1.87 -1.50; Si 2.19 -1.33 0.28; Si 0.64 1.71 1.84; Si 0.35 -2.41 -0.93; Si -0.87 -2.01 1.57; W 2.71 1.16 0.29; W -1.36 0.28 2.69; Si -2.06 1.97 1.03; W 1.41 -0.85 2.56; W -1.81 0.61 -2.67; W -1.30 3.17 -0.95"}, "host_atoms_displaced_over_1_Å_at_the_start": {}, "rise_in_the_cell's_pressure_on_insertion_GPa": -0.37, "estimated_change_at_a_relaxed_volume_eV": {"solution_energy": 0.01, "barrier": -0.03}, "at_the_top": {"neighbours": {"Si": {"count": 7, "shortest_Å": 2.38, "mean_Å": 2.49}, "W": {"count": 4, "shortest_Å": 2.83, "mean_Å": 3.02}}, "charge_e": 0.1, "volume_Å³": 14.9, "moment_μB": 0.0, "atoms_near": "Si -1.42 -1.90 -0.21; Si 1.15 1.23 -1.73; Si -1.50 1.61 1.07; Si 2.13 0.93 0.91; Si 2.08 -1.36 0.30; Si -0.42 -0.20 2.53; Si -2.38 0.35 -0.94; W -0.53 -0.55 -2.73; W 0.15 -2.48 1.60; W -1.06 2.40 -1.70; W 0.81 -2.80 -1.24"}, "moving_most_across_the_top": "Si, 2.6 Å from the guest", "at_the_end": {"neighbours": {"Si": {"count": 7, "shortest_Å": 2.4, "mean_Å": 2.48}, "W": {"count": 4, "shortest_Å": 2.8, "mean_Å": 2.99}}, "charge_e": 0.06, "volume_Å³": 14.7, "moment_μB": 0.0}, "jump_Å": 2.12, "neighbours_left_behind": 7, "other_atoms_that_moved_over_1_Å": ["Si 1.5"], "band": [[0.0, 0.0], [0.3, 0.2], [0.7, 0.37], [0.9, 0.68], [1.2, 0.81], [1.6, 0.8], [1.8, 0.86], [2.1], [2.1, 0.94], [2.1, 0.95]], "band's_warnings": ["neb_end_point"], "other_bands'_tops_eV": ["1.10", "1.23 (unfinished)", "2.50 (unfinished)", "2.63 (unfinished)", "2.72 (unfinished)", "2.84 (unfinished)"], "moved_with_spin": false, "rise_in_the_cell's_pressure_from_start_to_top_GPa": 0.69}}, {"cell": 2, "solution_energy_eV": {"r²SCAN": -0.78, "PBEsol": -0.98, "RPBE": -0.77}, "barrier_eV": {"r²SCAN": 1.59, "PBEsol": 1.39, "RPBE": 1.33}, "top_over_the_element_eV": {"r²SCAN": 0.81, "PBEsol": 0.42, "RPBE": 0.56}, "end_over_start_eV": {"r²SCAN": 1.48, "PBEsol": 1.37, "RPBE": 1.26}, "log10_of_the_hop's_rate_per_s": {"100 °C": {"r²SCAN": -8.6, "PBEsol": -5.9, "RPBE": -5.1, "spread": 3.5}, "400 °C": {"r²SCAN": 1.2, "PBEsol": 2.7, "RPBE": 3.2, "spread": 2.0}}, "host_settled_by_eV": {"r²SCAN": 0.26}, "in_r²SCAN": {"start's_distance_from_the_void_Å": 0.3, "at_the_start": {"neighbours": {"Si": {"count": 7, "shortest_Å": 2.52, "mean_Å": 2.57}, "W": {"count": 5, "shortest_Å": 3.02, "mean_Å": 3.24}}, "charge_e": 0.34, "volume_Å³": 15.5, "moment_μB": 0.0, "atoms_near": "Si 0.96 -1.15 -2.03; Si 2.34 0.42 0.89; Si 1.02 2.34 -0.01; Si 1.04 -1.73 1.59; Si -0.94 -2.33 -0.56; Si -2.22 1.01 -0.86; Si -0.75 0.12 2.56; W -1.47 -0.75 -2.53; W 2.49 1.06 -1.68; Si -1.67 -2.02 1.93; W 0.96 1.83 2.58; W -0.43 2.62 -2.00; W -3.21 -1.07 0.14; Si 3.08 -1.56 -0.98"}, "host_atoms_displaced_over_1_Å_at_the_start": {"Si": 8, "W": 1}, "rise_in_the_cell's_pressure_on_insertion_GPa": 0.3, "estimated_change_at_a_relaxed_volume_eV": {"solution_energy": -0.01, "barrier": -0.01}, "at_the_top": {"neighbours": {"Si": {"count": 6, "shortest_Å": 2.45, "mean_Å": 2.69}, "W": {"count": 4, "shortest_Å": 2.52, "mean_Å": 2.95}}, "charge_e": 0.25, "volume_Å³": 16.6, "moment_μB": 0.0, "atoms_near": "Si -2.27 0.87 0.33; Si -0.64 0.77 -2.31; W -1.64 -1.49 -1.20; Si 0.80 -2.46 -0.72; W -0.35 2.72 -0.37; Si 2.31 -1.20 0.97; Si -0.98 -2.42 1.15; Si 0.86 2.11 1.76; W 2.68 1.08 0.13; Si 1.86 0.56 -2.49"}, "moving_most_across_the_top": "the guest", "at_the_end": {"neighbours": {"Si": {"count": 6, "shortest_Å": 2.44, "mean_Å": 2.73}, "W": {"count": 3, "shortest_Å": 2.56, "mean_Å": 2.59}}, "charge_e": 0.25, "volume_Å³": 16.5, "moment_μB": 0.0}, "jump_Å": 2.1, "neighbours_left_behind": 6, "other_atoms_that_moved_over_1_Å": ["Si 1.2"], "band": [[0.0, 0.0], [0.0, 0.36], [0.0, 0.38], [0.1, 0.65], [0.2, 0.98], [0.8, 1.34], [1.3, 1.34], [1.7, 1.51], [2.1, 1.35], [2.1, 1.47], [2.1, 1.42]], "band's_warnings": ["neb_end_point"], "other_bands'_tops_eV": ["1.51", "1.88 (unfinished)", "1.94 (unfinished)", "2.01 (unfinished)", "2.10 (unfinished)"], "moved_with_spin": false, "rise_in_the_cell's_pressure_from_start_to_top_GPa": 0.24}}, {"cell": 3, "solution_energy_eV": {"r²SCAN": -0.66, "PBEsol": -0.67, "RPBE": -0.7}, "barrier_eV": {"r²SCAN": 1.81, "PBEsol": 1.74, "RPBE": 1.74}, "top_over_the_element_eV": {"r²SCAN": 1.15, "PBEsol": 1.08, "RPBE": 1.04}, "end_over_start_eV": {"r²SCAN": 1.41, "PBEsol": 1.57, "RPBE": 1.47}, "log10_of_the_hop's_rate_per_s": {"100 °C": {"r²SCAN": -11.5, "PBEsol": -10.7, "RPBE": -10.6, "spread": 0.9}, "400 °C": {"r²SCAN": -0.4, "PBEsol": 0.1, "RPBE": 0.1, "spread": 0.5}}, "in_r²SCAN": {"start's_distance_from_the_void_Å": 0.1, "at_the_start": {"neighbours": {"Si": {"count": 9, "shortest_Å": 2.37, "mean_Å": 2.65}, "W": {"count": 4, "shortest_Å": 2.81, "mean_Å": 3.04}}, "charge_e": null, "moment_μB": 0.0, "atoms_near": "Si -1.90 0.73 -1.21; Si 1.61 1.87 -0.04; Si 1.75 -1.36 -1.19; Si -1.43 0.29 2.08; Si 1.30 -1.71 1.46; Si -1.37 2.19 0.68; Si 0.48 1.26 -2.33; W 0.96 0.95 2.47; W -0.15 -2.88 -0.33; Si -2.12 -1.63 -1.26; Si -1.84 -2.02 1.34; W -0.09 -1.20 -2.92; W 3.21 -0.22 0.59"}, "host_atoms_displaced_over_1_Å_at_the_start": {"Si": 1}, "rise_in_the_cell's_pressure_on_insertion_GPa": 1.97, "estimated_change_at_a_relaxed_volume_eV": {"solution_energy": -0.11, "barrier": -0.04}, "at_the_top": {"neighbours": {"Si": {"count": 7, "shortest_Å": 2.34, "mean_Å": 2.64}, "W": {"count": 5, "shortest_Å": 2.72, "mean_Å": 2.98}}, "charge_e": 0.24, "volume_Å³": 15.2, "moment_μB": 0.0, "atoms_near": "Si 1.23 1.95 -0.36; Si -0.67 -2.17 -0.82; Si 1.80 -1.45 -1.04; Si -0.34 -0.77 2.52; W -2.09 -0.10 -1.73; W 1.38 1.05 2.13; Si 0.04 0.93 -2.61; Si -1.40 2.30 -0.94; Si -0.50 2.60 1.26; W -2.25 -1.66 1.08; W 0.86 -2.65 1.17; W 2.51 0.75 -2.17; Si 2.81 -1.22 1.78"}, "moving_most_across_the_top": "Si, 3.5 Å from the guest", "at_the_end": {"neighbours": {"Si": {"count": 8, "shortest_Å": 2.34, "mean_Å": 2.64}, "W": {"count": 5, "shortest_Å": 2.73, "mean_Å": 3.04}}, "charge_e": 0.17, "volume_Å³": 14.9, "moment_μB": 0.0}, "jump_Å": 2.92, "neighbours_left_behind": 6, "other_atoms_that_moved_over_1_Å": ["Si 2.3", "Si 2.1", "Si 1.9", "Si 1.5", "Si 1.2", "Si 1.1"], "band": [[0.0, 0.0], [0.1, 0.16], [0.2, 0.33], [0.5, 0.17], [1.0, 0.17], [0.37], [0.19], [2.0, 1.57], [2.7, 1.86], [2.9, 1.53], [2.9, 1.52]], "band's_warnings": ["neb_end_point"], "other_bands'_tops_eV": ["2.10 (unfinished)", "2.27 (unfinished)", "2.30 (unfinished)", "2.33 (unfinished)", "2.47 (unfinished)"], "moved_with_spin": false, "rise_in_the_cell's_pressure_from_start_to_top_GPa": 0.34}}, {"cell": 3, "solution_energy_eV": {"r²SCAN": -0.13, "PBEsol": -0.19, "RPBE": -0.1}, "barrier_eV": {"r²SCAN": 0.69, "PBEsol": 0.58, "RPBE": 0.56}, "top_over_the_element_eV": {"r²SCAN": 0.57, "PBEsol": 0.39, "RPBE": 0.46}, "end_over_start_eV": {"r²SCAN": 0.24, "PBEsol": 0.03, "RPBE": 0.07}, "log10_of_the_hop's_rate_per_s": {"100 °C": {"r²SCAN": 3.5, "PBEsol": 5.0, "RPBE": 5.3, "spread": 1.8}, "400 °C": {"r²SCAN": 7.9, "PBEsol": 8.8, "RPBE": 8.9, "spread": 1.0}}, "in_r²SCAN": {"start's_distance_from_the_void_Å": 0.7, "at_the_start": {"neighbours": {"Si": {"count": 7, "shortest_Å": 2.47, "mean_Å": 2.58}, "W": {"count": 6, "shortest_Å": 2.84, "mean_Å": 3.1}}, "charge_e": 0.29, "volume_Å³": 14.8, "moment_μB": 0.0, "atoms_near": "Si 1.78 1.69 -0.24; Si -0.96 0.90 2.10; Si 0.53 -2.24 0.96; Si 0.28 0.67 -2.44; Si -2.53 -0.33 -0.27; Si 1.26 -1.83 -1.44; W -1.21 -2.11 -1.47; Si 1.53 1.28 2.11; W -1.78 -1.65 1.72; W -0.16 2.96 0.79; W -1.69 2.13 -1.69; W 2.73 0.03 -1.72; W 0.71 -0.89 3.09"}, "host_atoms_displaced_over_1_Å_at_the_start": {"Si": 2}, "rise_in_the_cell's_pressure_on_insertion_GPa": 1.48, "estimated_change_at_a_relaxed_volume_eV": {"solution_energy": -0.06, "barrier": 0.0}, "at_the_top": {"neighbours": {"Si": {"count": 6, "shortest_Å": 2.45, "mean_Å": 2.61}, "W": {"count": 5, "shortest_Å": 2.73, "mean_Å": 3.02}}, "charge_e": 0.34, "volume_Å³": 15.4, "moment_μB": 0.0, "atoms_near": "Si 0.07 -2.20 1.08; Si 1.27 2.07 -0.38; Si -1.48 1.04 1.83; Si -0.38 0.78 -2.47; W -1.47 -1.69 -1.57; Si 0.97 1.59 2.04; Si 0.98 -1.66 -2.00; W 2.17 0.40 -1.88; W -2.27 -1.38 1.52; W 0.19 -0.60 3.02; Si 2.97 -0.97 0.11; W -0.70 3.16 0.67; Si -3.34 -0.35 -0.47"}, "moving_most_across_the_top": "the guest", "at_the_end": {"neighbours": {"Si": {"count": 8, "shortest_Å": 2.42, "mean_Å": 2.72}, "W": {"count": 5, "shortest_Å": 2.9, "mean_Å": 3.14}}, "charge_e": 0.36, "volume_Å³": 15.4, "moment_μB": 0.0}, "jump_Å": 2.22, "neighbours_left_behind": 6, "other_atoms_that_moved_over_1_Å": ["Si 2.1", "Si 1.3", "Si 1.1", "Si 1.1"], "band": [[0.0, 0.0], [0.1, 0.14], [0.6, 0.71], [1.2, 0.5], [1.4, 0.3], [1.4, 0.27], [1.6, 0.64], [1.8, 0.6], [2.2, 0.31], [2.3, 0.32], [2.2, 0.22]], "other_bands'_tops_eV": ["0.87", "2.77 (unfinished)", "2.95 (unfinished)"], "moved_with_spin": false, "rise_in_the_cell's_pressure_from_start_to_top_GPa": 0.05}}], "run_times": ["a search for paths on the learned potential PET-MAD-S 1.6 (109 atoms): 3,219 s on 16 vCPUs (Intel Xeon).", "r²SCAN relaxations and elastic bands in our DFT code, for a guest in a void, 14 runs (109 atoms): 40 to 115 s each on one H200.", "searches for saddles and their ends with a learned potential, and not DFT, 8 runs (109 atoms): 90 to 254 s each on one shared H100.", "a search for paths on the learned potential PET-MAD-S 1.6, 4 runs (109 atoms): 979 to 4,611 s each on 4 vCPUs (AMD EPYC).", "searches for lower electronic states, and single points in r²SCAN, PBEsol and RPBE, in our DFT code, 7 runs (108 to 109 atoms): 21 to 82 s each on one H200.", "r²SCAN relaxations and elastic bands in our DFT code, for a guest in a void, 6 runs (109 atoms): 28 to 155 s each on one H100.", "searches for lower electronic states, and single points in r²SCAN, PBEsol and RPBE, in our DFT code, 5 runs (108 to 109 atoms): 24 to 74 s each on one H100.", "r²SCAN relaxation of an element's crystal in our DFT code (1 atoms): 9 s on 8 vCPUs (AMD EPYC).", "PBEsol relaxation of an element's crystal in our DFT code (1 atoms): 7 s on 8 vCPUs (AMD EPYC).", "RPBE relaxation of an element's crystal in our DFT code (1 atoms): 6 s on 8 vCPUs (AMD EPYC)."]}